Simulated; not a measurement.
{"formula": "PbIn2ThTe4", "space_group": "P2/m", "property": "refractive index and optical absorption", "method": {"name": "r²SCAN+rVV10 by independent particles, moved to HSE06's gap, without excitons, local fields, phonons or spin–orbit coupling", "program": "dft", "known_error": "In our tests on 54 crystals with direct gaps over 1.2 eV, it missed the refractive index measured below the gap by 3% on average, while Abbe numbers were about a quarter too high, and absorption near the edge was often only half the measured."}, "notes": ["If p, d or f levels of Pb and Te form a band edge, spin–orbit coupling mixes them, which can brighten a weak or forbidden transition, though not one that parity forbids, and can shrink the spread between polarisations.", "The onsets share the error of HSE06's gap. In our tests on 56 compounds of Tl, Pb or Bi, HSE06 without spin–orbit coupling missed the measured gap by 0.5 eV on average, and was usually too wide.", "Coordinates of k are in the reciprocal axes of the conventional cell.", "The remaining notes are on the crystal's structure and ground state.", "The ground state's two gaps alone don't show whether spin–orbit coupling has inverted the bands.", "Without spin–orbit coupling, the gap in r²SCAN+rVV10 of a compound of Pb, Bi or Po can be far wider than the real one, as it is in PbTe and Bi₂Te₃.", "With spin–orbit coupling a gap in r²SCAN+rVV10 is usually too narrow, unless the bands are inverted, so it needn't be nearer the real one than the gap without."], "caution": "Some of these results are doubtful; see the notes after them.", "structure": {"cell": {"a": 7.878, "b": 4.546, "c": 8.297, "beta": 108.07}, "sites": [["Pb", "1a", 0, 0, 0], ["In", "1f", 0, 0.5, 0.5], ["In", "1g", 0.5, 0, 0.5], ["Th", "1e", 0.5, 0.5, 0], ["Te", "2m", 0.2674, 0, 0.7694], ["Te", "2n", 0.2582, 0.5, 0.234]], "relaxed_in": "r²SCAN+rVV10", "starting_structure": "a calculated one from the Alexandria database"}, "values": {"refractive_index_at_long_wavelengths": 3.74, "electronic_permittivity": 14.0, "refractive_index_at_589_nm": 4.82, "refractive_index_at_589_nm_by_polarisation": {"along b": 4.64, "at 20° from c": 4.67, "at 38° from a": 5.16}, "birefringence_at_long_wavelengths": 0.199, "birefringence_at_589_nm": 0.517, "abbe_number": null, "onset_of_direct_absorption_at_1_per_μm_eV": 1.39, "onset_above_band_gap_eV": 0.76, "onset_of_direct_absorption_at_10_per_μm_eV": 1.73, "direct_absorption_at_589_nm_per_μm": 33, "efficiency_of_an_ideal_solar_cell_0.5_μm_thick_by_direct_absorption_percent": 11.6}, "ground_state": {"method": "r²SCAN+rVV10", "program": "dft", "energy_above_hull_meV_per_atom": 50, "magnetic_order": "none"}, "notes_on_the_results": {"notes": ["Every transition is moved up by 0.14 eV, which makes the least direct gap 0.66 eV, as in HSE06. The band gap in HSE06 is 0.63 eV, and without phonons nothing is absorbed between the two.", "The transition across r²SCAN+rVV10's least direct gap, at the zone-boundary point k = (0.5, 0, −0.5), is weak: its Kane energy 2|p|²/m is 0.02 eV, as a mean over polarisations. The first transition at that point whose mean Kane energy is 1 eV or more lies 0.92 eV higher.", "Direct absorption that is under 1 per μm, but can still matter in a thick piece, begins at the least direct gap of 0.66 eV.", "Some polarisation reaches 1 per μm at 1.36 eV, and at 1.52 eV all of them do, a spread of 0.16 eV. The first polarisation lies at 46° from c and the last at 29° from a, 89° apart.", "Up to 8 eV, the mean ε₂, smoothed by 0.1 eV, has a peak of 24 at 3.3 eV.", "Light of 589 nm lies above the direct gap, so the index there is the real part of a complex one, which we haven't tested and which can change fast with the wavelength. The mean index doesn't rise from 656 nm to 486, where it is 4.90 and 4.58, so it has no Abbe number.", "Sunlight (AM1.5G) offers 61.4 mA/cm² above the band gap of 0.63 eV, of which a film 500 nm thick on a mirror, with no reflection at its front, absorbs 36.6. With only the radiative loss of a perfect absorber with that gap, a film's efficiency would be 11.6%.", "Spin–orbit coupling, which is left out, narrows the band gap by 0.20 eV, but hardly changes the least direct one. A solar cell's efficiency could be far from this one.", "Spin–orbit coupling may invert these bands, which would make this spectrum's edge false."]}, "run_times": {"this_property": ["HSE06 single point with band energies (8 atoms, 54 k-points, bands at 6 k-points): 41 s on 16 vCPUs (Intel Xeon).", "r²SCAN+rVV10 single point with independent-particle optics (8 atoms, 120 k-points, 60-point k-mesh for the optics, 119 bands, k·p interpolation between the k-points): 2.2 min on 4 vCPUs (Intel Xeon).", "r²SCAN+rVV10 single point with independent-particle optics (8 atoms, 120 k-points, 1 k-point for the optics, 26 empty bands): 72 s on 4 vCPUs (Intel Xeon).", "Together these used 25 vCPU-minutes."]}}